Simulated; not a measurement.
{"title": "Dissociative adsorption, on bare α-Al₂O₃(0001): SiMe₃(NHSiMe₃) dissociates at its bond to NHSiMe₃", "sort": "dissociative adsorption", "process": "Steps of this sort occur in chemical vapour and atomic layer deposition. These molecules and this surface are one of many combinations that were calculated for comparison, and need not be a working process.", "equation": "SiMe₃(NHSiMe₃) → SiMe₃* + NHSiMe₃*", "notation": "A star marks what is bound to the surface. Me is methyl and NHSiMe₃ is trimethylsilylamido.", "surface": "bare α-Al₂O₃(0001)", "molecules": ["SiMe₃(NHSiMe₃), hexamethyldisilazane (HMDS)"], "series": [{"series": "on several surfaces: SiMe₃(NHSiMe₃) dissociates at its bond to NHSiMe₃", "what_changes": "the surface", "here": "bare α-Al₂O₃(0001)"}, {"series": "on bare α-Al₂O₃(0001): SiMe₃L dissociates at its bond to L", "what_changes": "the ligand L", "here": "NHSiMe₃"}], "method": {"slab": "The slab was cut from the bulk crystal, with 4 Al–O₃–Al layers, of which the lowest is held. Its back is bare and relaxed. The cell has r²SCAN+rVV10's own lattice constants. For this record DFT relaxed all but the 35 held atoms of the slab's 140 (Al₅₆O₈₄), in a periodic cell of 12.58 by 12.58 Å at 120° (1.37 nm²) that is 25 Å high. Any DFT that went into making the slab beforehand, as for its lattice constants, was done in our DFT code, another plane-wave PAW code.", "dft": "Plane-wave PAW DFT in VASP 6.6.1, with a cutoff of 500 eV, the Γ point alone, Gaussian smearing of 0.01 eV and a dipole correction. Each gas is one molecule in a box, at the same cutoff. The PAW datasets are VASP's Al, C_GW_new, H_GW, N_GW_new, O_GW_new and Si, whose projectors are applied in real space on slabs. Structures were converged on r²SCAN+rVV10's own forces, to 0.03 eV/Å unless a doubt says otherwise, by our optimiser, in which a learned potential only chooses the next point. Each energy is then a single point from a fresh start, with its total moment held at a whole number. Where a closed shell on a slab had orbitals that polarise easily, or a narrow gap, a start with opposed moments was tried too, and a triplet if that won, if the gap was narrow or, in r²SCAN+rVV10, if one atom had filled and empty levels close together. A molecule with a small gap was tried at other total moments. Other methods began from r²SCAN+rVV10's moments, and on a slab kept an open shell's total. The lowest state is given, and that search can miss a lower one. The values in HSE06-D3(BJ), rev-vdW-DF2 and RPBE are such single points on r²SCAN+rVV10's structures, and not those methods' own minima or saddles. RPBE has no dispersion term, so can put a state that dispersion binds, as it does a large adsorbed molecule, far too high. Short launches in RPBE start each run, seed its spins, and print the charges of r²SCAN+rVV10's orbitals, which they then hold still. Their energies and forces, of which VASP can warn, aren't used.", "search": "Paths were searched with the potential PET-MAD (PET-MAD-S 1.6, learned from r²SCAN without spin), with D3(BJ) added. From 3 choices of reacting atoms it relaxed 288 poses with the bonds half made, tried to climb from 38 of them to saddles, and drove the bonds from 20 other starts, and found 17 paths, repeats included. The choices were of these sorts: with the molecule's Si brought to an O atom bonded to three Al, and its N to an Al atom bonded to three O, across the bond between those; with the molecule's Si brought to an O atom bonded to three Al, and its N to an Al atom bonded to three O. A second learned potential made 180 further searches for saddles and relaxed 200 poses of the adsorbed gas. 5 of the lowest paths were then tried in DFT. The record gives one that runs downhill from the gas if there is one, and otherwise the lowest, preferring those without side reactions. Each saddle has a negative curvature in DFT, and was followed down on both sides. A lower path, or another reaction altogether, may exist. Any barrier between the gas and the path's start wasn't searched for in DFT."}, "known_errors": ["This sort of step missed our check against measurements. Against 2 measured activation energies of water's and methanol's sticking on Si(001), with zero-point terms added, r²SCAN+rVV10 was off by 0.45 eV on average (123% of their mean size), and too low in each. On the same structures the error was 0.27 eV (74%) in HSE06-D3(BJ), 0.33 eV (92%) in rev-vdW-DF2, 0.15 eV (40%) in RPBE. An apparent activation energy of sticking is only a rough measure of the saddle's energy from the gas. No precursor was checked. These checks, and any counts of repeated searches, are from calculations in our DFT code, another code. On our DFT code's structures for 81 cases, VASP's barriers and energies differed from that code's by a mean 0.016 eV in r²SCAN+rVV10 (1.4% of their mean size), by 0.009 eV or less in HSE06-D3(BJ) and RPBE (under 1%), and by 0.031 eV in rev-vdW-DF2 (3%). In the 38 quickest of 64 cases that were repeated whole, r²SCAN+rVV10's values differed by a median 0.013 eV (1%). But three of those searches ended with another path or site, and had values up to fourfold, or 1.5 eV, apart.", "In 97 random steps of this kind, searched with one potential, a second search with twice the tries found a path more than 0.1 eV lower, or one with no barrier, in 16, where barriers averaged 0.9 eV. Three slower ones hadn't ended, and neither search can find a mechanism that wasn't among its routes.", "In our DFT code, a finer k-mesh moved barriers and reaction energies by under 0.01 eV on average (under 1%), and by 0.17 eV at most.", "Energies are electronic ones, extrapolated to no smearing, with no zero-point, thermal or entropy terms and no spin–orbit coupling. They hold for this slab and coverage, and the slab's size wasn't varied for this case."], "doubts": ["Some of these results are doubtful; see the notes after them."], "reacting_bonds": {"site_and_mechanism": "with the molecule's Si brought to an O atom bonded to three Al, and its N to an Al atom bonded to three O, across the bond between those", "bonds_to_form": ["Si141–O125", "N158–Al138"], "bonds_to_break": ["Si141–N158"], "bonds_free_to_break_or_stay": ["O125–Al138"]}, "outcome": "One saddle was found on the path.", "values": [{"quantity": "barrier", "definition": "The energy of the saddle less that of the adsorbed complex. The path itself starts 0.06 eV above the latter, and no barrier between those two was calculated.", "eV": null}, {"quantity": "saddle's energy from the gas", "definition": "The energy of the saddle less that of the reactants apart. It's negative where the saddle lies below the gas's level.", "eV": null}, {"quantity": "reverse barrier", "definition": "The energy of the saddle less that of the path's end.", "eV": null}, {"quantity": "adsorption energy", "definition": "The energy of the adsorbed complex less that of the reactants apart. It's negative where the gas binds, before it reacts. Only places near the reacting sites were searched.", "eV": {"r²SCAN+rVV10": -1.96, "HSE06-D3(BJ)": -2.23, "rev-vdW-DF2": -1.8, "RPBE": -0.2}, "agreement": "The slab's 3 methods with dispersion agree on the sign, and span 0.43 eV, or 22% of r²SCAN+rVV10's value. RPBE, without dispersion, has the same sign as r²SCAN+rVV10."}, {"quantity": "reaction energy", "definition": "The energy of the path's end less that of the reactants apart. It's negative where the step releases energy. The product is the minimum in which this path ends, and may not be the lowest.", "eV": {"r²SCAN+rVV10": -1.78, "HSE06-D3(BJ)": -1.96, "rev-vdW-DF2": -1.56, "RPBE": 0.34}, "agreement": "The slab's 3 methods with dispersion agree on the sign, and span 0.40 eV, or 22% of r²SCAN+rVV10's value. RPBE, without dispersion, has the opposite sign to r²SCAN+rVV10."}, {"quantity": "reaction energy to the lowest product found", "definition": "The same equation's energy, to the lowest product of a separate search over sites and conformers, which a learned potential proposed and DFT relaxed. No path to that product was calculated. This case's series take this value. Its route or site, before it relaxed: with the molecule's Si brought to an O atom bonded to three Al, and its N to an Al atom bonded to three O. In it O125 is bonded to Si141, Al138, Al111 and Al104; Al139 is bonded to O126, O118, O130 and N158; Si141 is bonded to O125, C150, C142 and C146; N158 is bonded to H168, Si155 and Al139. The surface has also rebuilt (O82–Al138, O89–Al138 and O97–Al138 formed), which the value includes.", "eV": {"r²SCAN+rVV10": -1.96, "HSE06-D3(BJ)": -2.19, "rev-vdW-DF2": -1.71, "RPBE": 0.35}, "agreement": "The slab's 3 methods with dispersion agree on the sign, and span 0.48 eV, or 24% of r²SCAN+rVV10's value. RPBE, without dispersion, has the opposite sign to r²SCAN+rVV10."}], "notes": ["No rate is given, since the barrier or the vibrations that were calculated don't support one.", "HSE06-D3(BJ)'s exact exchange is on VASP's coarser grid (PRECFOCK = Fast). "], "states": {"about": "All of these are r²SCAN+rVV10's, unless a key names another method. An atom's number is its place in the cell, and a bonded neighbour is any atom within about 1.3 times the sum of the covalent radii, which at a saddle can be a mere contact. Energies count from the surface before the step, with any arriving gas far away. An imaginary wavenumber is from DFT's curvature along a direction that the optimiser's model gave, so its size is roughly a lower limit. Stiff vibrations are the harmonic ones above 1300 cm⁻¹, of the atoms around the reacting bonds alone. A slab's gap and edges are those of the whole thin slab at its k-points, surface states and underside included, so they aren't the material's own. Where a molecule has no bound empty level, its LUMO is a state of its box. The dipole is the whole cell's, and is positive where its positive end is on top. Bader's charges are from VASP's smooth valence density, in basins that critic2 found, and in tests lay up to 0.23 e from those of our DFT code (about 6% of Si's, and 10% of H's). ", "in_order": [{"state": "the surface before the step", "is": "a minimum", "lengths_Å": {"O125–Al138": 1.69}, "bonded_neighbours_Å": {"O125": "Al138 1.69, Al111 1.80, Al104 1.89", "Al138": "O117 1.69, O129 1.69, O125 1.69, Al75 3.17"}, "bader_charges_e": {"O125": -1.64, "Al138": 2.45}, "gap_eV": {"r²SCAN+rVV10": 5.36, "HSE06-D3(BJ)": 6.16}, "band_edges_from_the_vacuum_eV": {"r²SCAN+rVV10": {"highest_filled": -6.7, "lowest_empty": -1.34}, "HSE06-D3(BJ)": {"highest_filled": -7.44, "lowest_empty": -1.28}}, "dipole_e_Å": -0.02}, {"state": "the arriving gas", "is": "a molecule of Si₂C₆H₁₉N", "lengths_Å": {"Si141–N158": 1.73}, "stiff_vibrations_per_cm": [3549], "bonded_neighbours_Å": {"Si141": "N158 1.73, C146 1.87, C150 1.87, C142 1.87", "N158": "H168 1.01, Si155 1.73, Si141 1.73"}, "bader_charges_e": {"Si141": 2.87, "N158": -2.0}, "homo_lumo_gap_eV": {"r²SCAN+rVV10": 5.45, "HSE06-D3(BJ)": 5.77}}, {"state": "the adsorbed complex", "is": "a minimum off the path, the lowest that was found with the gas whole, which may lie at another site", "energy_eV": -1.96, "lengths_Å": {"Si141–N158": 1.84, "N158–Al139": 2.04, "H168–Al139": 2.34}, "stiff_vibrations_per_cm": [3351], "bonded_neighbours_Å": {"Al139": "O126 1.73, O118 1.73, O130 1.73, N158 2.04", "Si141": "N158 1.84, C146 1.85, C142 1.85, C150 1.87", "N158": "H168 1.03, Si155 1.82, Si141 1.84, Al139 2.04", "H168": "N158 1.03"}, "bader_charges_e": {"Al139": 2.47, "Si141": 2.84, "N158": -2.02, "H168": 0.46, "sum over the atoms from the gas": 0.02}, "gap_eV": {"r²SCAN+rVV10": 5.14, "HSE06-D3(BJ)": 5.83}, "dipole_e_Å": 0.56, "other_bonds_since_the_reactants": "Al139–N158 formed"}, {"state": "the path's start", "is": "a minimum", "energy_eV": -1.9, "lengths_Å": {"Si141–O125": 3.58, "N158–Al138": 2.04, "Si141–N158": 1.83, "O125–Al138": 1.73}}, {"state": "the saddle", "is": "a saddle", "lengths_Å": {"Si141–O125": 1.92, "N158–Al138": 1.89, "Si141–N158": 2.04, "O125–Al138": 1.8}, "angles_deg": {"N158–Si141–O125": 80, "Al138–O125–Si141": 99, "Si141–N158–Al138": 92, "O125–Al138–N158": 88}, "stiff_vibrations_per_cm": [3418], "bonded_neighbours_Å": {"O125": "Al138 1.80, Al111 1.96, Si141 1.92", "Al138": "O129 1.72, O117 1.73, O125 1.80, N158 1.89", "Si141": "C146 1.89, C150 1.93, C142 1.98, O125 1.92, N158 2.04", "N158": "H168 1.02, Si155 1.79, Si141 2.04, Al138 1.89"}, "bader_charges_e": {"O125": -1.64, "Al138": 2.46, "Si141": 2.85, "N158": -1.97, "sum over the atoms from the gas": 0.0}, "gap_eV": {"r²SCAN+rVV10": 4.77, "HSE06-D3(BJ)": 5.42}, "dipole_e_Å": 0.17, "other_bonds_since_the_reactants": "Al139–C142, Al139–H143 and Al139–H144 formed, and Al104–O125 parted"}, {"state": "the path's end", "is": "a minimum", "energy_eV": -1.78, "lengths_Å": {"Si141–O125": 1.69, "N158–Al138": 1.83, "Si141–N158": 3.17, "O125–Al138": 1.91}, "stiff_vibrations_per_cm": [3507], "bonded_neighbours_Å": {"O125": "Si141 1.69, Al138 1.91, Al111 2.02", "Al138": "O129 1.72, O117 1.73, O125 1.91, N158 1.83", "Si141": "O125 1.69, C150 1.87, C146 1.87, C142 1.95, Al139 3.01", "N158": "H168 1.02, Si155 1.71, Al138 1.83"}, "bader_charges_e": {"O125": -1.67, "Al138": 2.47, "Si141": 2.87, "N158": -1.94, "sum over the atoms from the gas": 0.01}, "gap_eV": {"r²SCAN+rVV10": 4.6, "HSE06-D3(BJ)": 5.23}, "dipole_e_Å": 0.45, "other_bonds_since_the_reactants": "Al137–C154, Al139–Si141 and Al139–C142 formed, and Al104–O125 parted"}]}, "structures": {"about": "Positions in Å of the reacting groups and the atoms that hold them, with the vacuum along +z. The slab is periodic in its plane, so two bonded atoms may be printed a cell apart. The minima and saddles are r²SCAN+rVV10's.", "the path's start": "Al104 10.77 2.04 11.48; Al111 8.11 1.53 11.74; O117 11.42 -1.10 12.62; O125 9.61 1.09 12.61; O129 8.61 -1.56 12.61; Al137 10.78 -5.19 12.69; Al138 9.88 -0.52 13.18; Al139 8.98 4.15 12.74; Si141 8.55 0.47 15.97; C142 8.94 2.20 15.41; H143 9.83 2.23 14.76; H144 8.10 2.59 14.83; H145 9.10 2.84 16.28; C146 6.86 -0.21 15.57; H147 6.13 0.60 15.59; H148 6.57 -0.92 16.35; H149 6.80 -0.71 14.60; C150 8.60 0.53 17.84; H151 9.48 1.03 18.25; H152 8.48 -0.43 18.34; H153 7.74 1.15 18.10; C154 11.78 -2.84 15.49; Si155 11.30 -1.14 16.05; C156 12.51 0.22 15.69; C157 11.11 -1.31 17.91; N158 9.73 -0.71 15.20; H159 10.99 -3.55 15.75; H160 12.68 -3.15 16.03; H161 11.97 -2.91 14.42; H162 12.91 0.16 14.68; H163 12.04 1.20 15.81; H164 13.35 0.16 16.39; H165 12.02 -1.83 18.24; H166 10.27 -1.95 18.19; H167 11.05 -0.38 18.46; H168 9.21 -1.59 15.16"}, "notes_on_the_results": {"doubts": ["Another proposed path, which might be lower, came to nothing in DFT. It reacted in another way first."]}, "run_times": ["search for the step's paths with the learned potential PET-MAD and D3(BJ) (168 atoms): 6,115 s on 16 vCPUs (Intel Xeon).", "first guesses at the step's saddles with the learned potential PET-MAD and D3(BJ) (168 atoms): 1,091 s on 16 vCPUs (AMD EPYC).", "searches for saddles and their ends with a learned potential, and not DFT, 3 runs (168 atoms): 44 to 235 s each on one shared H100.", "turning groups about their bonds, with no energies: 4 s on 4 vCPUs (Intel Xeon).", "relaxations with a learned potential, and not DFT, 2 runs (168 atoms): 26 to 40 s each on one shared H100.", "checks of the proposed structures with the learned potential PET-MAD and D3(BJ), 2 runs (168 atoms): 19 to 452 s each on 8 vCPUs (AMD EPYC, Intel Xeon).", "r²SCAN+rVV10 relaxation in VASP, with the learned potential PET-MAD choosing the steps, 9 runs (140 to 168 atoms): 425 to 1,399 s each on 32 vCPUs (AMD EPYC, Intel Xeon).", "r²SCAN+rVV10 single point in VASP, after a rough start in RPBE, 12 runs (140 to 168 atoms): 270 to 543 s each on 32 vCPUs (AMD EPYC, Intel Xeon).", "r²SCAN+rVV10 relaxation of a molecule in VASP, with the learned potential PET-MAD choosing the steps (28 atoms): 1,233 s on 8 vCPUs (AMD EPYC).", "r²SCAN+rVV10 single point of a molecule in VASP, after a rough start in RPBE (28 atoms): 297 s on 8 vCPUs (AMD EPYC).", "r²SCAN+rVV10 search for saddles and their ends in VASP, with the learned potential PET-MAD choosing the steps (168 atoms): 25,737 s on 32 vCPUs (Intel Xeon).", "search for the lowest product with the learned potential PET-MAD and D3(BJ) (168 atoms): 1,167 s on 16 vCPUs (Intel Xeon).", "rev-vdW-DF2 single point in VASP, after a rough start in RPBE, 5 runs (140 to 168 atoms): 214 to 431 s each on 16 vCPUs (AMD EPYC, Intel Xeon).", "RPBE single point in VASP, after a rough start in RPBE, 5 runs (140 to 168 atoms): 200 to 242 s each on 16 vCPUs (AMD EPYC, Intel Xeon).", "HSE06-D3(BJ) single point in VASP, after a rough start in RPBE, 5 runs (140 to 168 atoms): 596 to 990 s each on 32 vCPUs (AMD EPYC, Intel Xeon).", "rev-vdW-DF2 single point of a molecule in VASP, after a rough start in RPBE (28 atoms): 93 s on 8 vCPUs (AMD EPYC).", "RPBE single point of a molecule in VASP, after a rough start in RPBE (28 atoms): 52 s on 8 vCPUs (AMD EPYC).", "HSE06-D3(BJ) single point of a molecule in VASP, after a rough start in RPBE (28 atoms): 110 s on 8 vCPUs (Intel Xeon).", "r²SCAN+rVV10 force constants by finite differences in VASP, 4 runs (140 to 168 atoms): 3,448 to 8,177 s each on 32 vCPUs (AMD EPYC, Intel Xeon).", "r²SCAN+rVV10 force constants by finite differences in VASP (28 atoms): 2,040 s on 8 vCPUs (AMD EPYC)."]}